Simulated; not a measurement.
{"formula": "Sm", "space_group": "R-3m", "property": "relaxed structure and ground state", "method": {"name": "r²SCAN0", "program": "our DFT code", "in_general": "The crystal is relaxed with density functional theory in our DFT code, a plane-wave PAW code, using r²SCAN0, a hybrid of r²SCAN with a quarter of exact exchange, with spin. DFT starts from a learned potential's guess (PET-MAD or PET-OMat) where that lies near the starting structure, and from the starting structure too where the guess goes far. A few collinear magnetic orders are tried wherever a moment survives, and the relaxation keeps the starting symmetry unless such an order lowers it. All this is at 0 K, for perfectly ordered crystals, without zero-point energy, spin–orbit coupling, a Hubbard U or long-range dispersion forces. Here r²SCAN relaxes each crystal first and searches its magnetic orders. r²SCAN0 then relaxes it again on a coarser k-mesh, and its energy is corrected to the usual mesh by the change that r²SCAN shows between the two. In HSE06, where we tested it, that leaves an error of about 2 meV per atom in an insulator, and up to 20 in a metal. Where both functionals give a crystal no moments and a gap of over 0.15 eV, and r²SCAN shows that the coarser mesh displaces its structure, that is corrected in the same way.", "caveats": ["Holding 4f in the core can leave false steps in formation energy against La and Lu, which keep it in the valence. We haven't measured them in r²SCAN0. A frozen 4f shell overstates the lanthanides' contraction. In our r²SCAN tests against measured cells, insulators' volumes were typically 2% too large with Pr or Nd and 1 to 2% too small with Dy to Tm, against 0.5% too large with Y, La or Lu.", "In a magnetic alloy or element, r²SCAN0 has several states of the d orbitals, and one of lower symmetry may lie below this one. In our tests in HSE06 one did in four of eight such metals, by 0.04 to 0.21 eV per atom.", "Our PAW files hold the 4f electrons of Sm in the core, as those of a trivalent ion, so its 4f moments and levels are left out unless a method treats that shell by name."]}, "notes": ["Sm is calculated as trivalent, with its 4f electrons held in the core, so their moment and levels are left out. Its PAW file is pslibrary's, regenerated by Quantum ESPRESSO 7.5's atomic code with an added f projector that was set by agreement with VASP.", "Holding 4f in the core can leave false steps in formation energy against La and Lu, which keep it in the valence. We haven't measured them in r²SCAN0. A frozen 4f shell overstates the lanthanides' contraction. In our r²SCAN tests against measured cells, insulators' volumes were typically 2% too large with Pr or Nd and 1 to 2% too small with Dy to Tm, against 0.5% too large with Y, La or Lu.", "In a magnetic alloy or element, r²SCAN0 has several states of the d orbitals, and one of lower symmetry may lie below this one. In our tests in HSE06 one did in four of eight such metals, by 0.04 to 0.21 eV per atom.", "r²SCAN0 began from r²SCAN's result, and ran on a coarser k-mesh. Its energy is corrected to the usual mesh by the change that r²SCAN shows between the two, which in a metal leaves it uncertain by 5 to 20 meV per atom."], "values": {"volume_Å3_per_atom": 35.92, "density_g_per_cm3": 6.95, "formation_energy_eV_per_atom": 0.0, "band_gap_eV": 0.0, "magnetic_order_without_4f_moments": "ferrimagnetic", "net_spin_moment_without_4f_moments_μB_per_formula_unit": 0.01, "largest_atomic_spin_moment_without_4f_moments_μB": 0.35}, "structure": {"cell": {"a": 3.729, "c": 26.845}, "sites": [["Sm", "3a", 0, 0, 0], ["Sm", "6c", 0, 0, 0.2229]], "relaxed_in": "r²SCAN0", "starting_structure": "a measured one from the Crystallography Open Database", "before_relaxation": {"space_group": "R-3m", "cell": {"a": 3.621, "c": 26.249}, "sites": [["Sm", "3a", 0, 0, 0], ["Sm", "6c", 0, 0, 0.2222]]}}, "measured": ["Measured at an unlisted temperature: a = 3.621 Å and c = 26.249 Å (Daane et al., Acta Crystallographica, 1954; COD 9014498). The relaxed volume is 8.5% larger. In the measured cell, the relaxed fractional coordinates put every atom within 0.02 Å of its measured place."], "notes_on_the_results": {"notes": ["Relaxed Sm: space group R-3m, 3 atoms in the primitive cell, 35.92 Å³ per atom, 6.95 g/cm³", "Neighbours: Sm1 has 12 Sm (6 at 3.66 and 6 at 3.73 Å) [cuboctahedron]. Sm2 has 12 Sm (3 at 3.66, 3 at 3.71 and 6 at 3.73 Å) [anticuboctahedron].", "Formation energy: 0.000 eV per atom, from rhombohedral Sm (space group R-3m, with weak ferrimagnetic 5d moments in r²SCAN0).", "Magnetism: ferrimagnetic, with a net moment of 0.01 μB per formula unit (μ₀M = 0.003 T). Spins are opposed in all of the Sm2–Sm2 pairs at 3.71 Å and in none at 3.73 Å. The moments within atomic spheres, whose radii are about 0.4 of each atom's shortest bond and so grow with it, are Sm2 ±0.35 μB. Sm's 4f moment is left out, since its 4f electrons are held in the core. This order is the lowest that a search in r²SCAN found from six collinear starts. In r²SCAN itself, the best order with opposed spins lies 21 meV per magnetic atom below the state without moments.", "r²SCAN had relaxed the crystal to 34.46 Å³ per atom.", "Band gap (r²SCAN0): none, so it is a metal."]}, "run_times": {"this_calculation": ["Our DFT code, r²SCAN single point, 10 runs: from 6 s (3 atoms, 392 k-points, light settings) to 40 s (6 atoms, 196 k-points, spin-polarised, light settings) on 4 vCPUs, summing to 2.9 min.", "Our DFT code, r²SCAN single point, 2 runs (3 atoms, 2,700 k-points, spin-polarised): 20 to 27 s each on 16 vCPUs (AMD EPYC).", "Our DFT code, r²SCAN relaxation, 3 runs (3 atoms, 432 k-points, spin-polarised): from 22 s to 68 s (both of those: 5 steps) on 4 vCPUs, summing to 1.9 min.", "Our DFT code, r²SCAN relaxation, 2 runs (3 atoms, 2,700 k-points, 4 steps): 8 s and 57 s (spin-polarised) on 16 vCPUs.", "Our DFT code, r²SCAN0 single point, 2 runs (3 atoms, 432 k-points): 1.7 min and 15 min (spin-polarised) on 16 vCPUs.", "Our DFT code, r²SCAN0 relaxation (3 atoms, 432 k-points, spin-polarised, 4 steps): 21 min on 16 vCPUs (Intel Xeon).", "Together these used 11 vCPU-hours."]}}